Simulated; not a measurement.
{"reaction": "Zr(CH2Ph)(NMe2)3 → Zr(NMe2)3 + CH2Ph", "what": "Loss of CH2Ph from (benzyl)tris(dimethylamido)zirconium as a radical, in the gas", "ligands": {"CH2Ph": "benzyl", "NMe2": "dimethylamido"}, "about": "Each species is calculated as one uncharged molecule in vacuum, in its lowest form found, whatever its form in a real solid, liquid or vapour. Molecules are chosen to fill series, and some have never been made.", "series": ["Loss of CH2Ph from M(CH2Ph)(NMe2)3 as a radical, in the gas", "Loss of X from Zr(NMe2)3X as a radical, in the gas"], "method": {"program": "The DFT code, in Gaussian basis sets, with all electrons and scalar relativity (X2C).", "structures": "Shapes, conformers and spins were searched with the learned potential OrbMol-v2. The lowest few of each spin were then relaxed in PBE0-D3(BJ), which also gave the harmonic vibrations. That used x2c-TZVPPall on C and H, and the energies' basis on other atoms.", "energies": "Single points on those structures, each with a search for lower electronic states, in x2c-TZVPPall (quadruple zeta from K on) with added diffuse functions, and with no counterpoise correction. Open shells are unrestricted, and so is a singlet where that lowers it. Each species has the spin that is lowest in ωB97M-V, which is the main method. ωB97M(2) is a double hybrid. Its second-order term can fail badly for a partly filled d shell, above all in the first row.", "CCSD(T)": "On restricted Hartree–Fock orbitals, in x2c-TZVPPall, plus MP2's change on going to x2c-QZVPPall with added diffuse functions. Hf to Hg instead have cc-pwCVTZ-PP and cc-pwCVQZ-PP, with core potentials. The valence is correlated, with any shells just under it, and the rest is frozen. It isn't extrapolated to a complete basis.", "thermal_terms": "An ideal gas at 1 bar, of rigid rotors with PBE0-D3(BJ)'s unscaled harmonic vibrations. The entropy of modes under about 100 cm⁻¹ is damped by Grimme's formula. Only one conformer counts, so entropies and free energies of floppy molecules are rough. All the methods share these terms, and the spin–orbit shift.", "charges_and_bond_orders": "Intrinsic charges and spin populations come from the DFT code's own form of intrinsic atomic orbitals, and bond orders are Wiberg–Mayer indices in similar orbitals.", "spin_orbit_coupling": "Its shift is that of self-consistent two-component PBE0, in a triple-zeta basis with spin–orbit core potentials on heavy atoms. A light degenerate radical has its first-order lowering instead, and a free F, Cl or Br atom has its hydride's shift plus that lowering (an atom's from the DFT code's built-in PBE atom)."}, "check_against_measurements": "This reaction counts as unchecked, as the check had too few cases like it. On 30 measured transition metals' bond enthalpies (nearly all to F, Cl or methyl, and none of them to Zr or Hf), ωB97M-V is off by a mean of 18 kJ/mol (4.8%), and passes the marks that were set beforehand.", "check_of_the_search": "Of 139 random reactions that were searched again, with 2.5 times the effort and other random starts, 0 of 263 species and 2 of 32 saddles came out over 4 kJ/mol lower. The largest fall in a barrier was 41 kJ/mol (13%). The reaction enthalpies moved by a mean of 0.1 kJ/mol (0.04%). That leaves out 1 whose repeat hadn't ended.", "products_less_reactants": {"enthalpy_at_298_K_kJ_per_mol": {"ωB97M-V": 283.3, "PBE0-D3(BJ)": 267.3, "r²SCAN-D4": 254.6, "ωB97M(2)": 284.4, "CCSD(T)": 281.1}, "agreement": "The 5 values agree on its sign. They span 30 kJ/mol, or 11% of ωB97M-V's.", "its_parts_kJ_per_mol": {"ωB97M-V electronic energy": 290.4, "spin–orbit shift": 0.0, "PBE0-D3(BJ) zero-point energy": -7.1, "heating to 298 K": 0.1}, "PBE0-D3(BJ)_entropy_at_298_K_J_per_mol_K": 190, "ωB97M-V_Gibbs_energy_at_1_bar_kJ_per_mol": {"298 K": 227, "500 K": 186, "700 K": 145}, "D3(BJ)_dispersion's_part_of_PBE0's_value_kJ_per_mol": 32.6}, "the_broken_bond_in_PBE0-D3(BJ)": {"ligand": "CH2Ph", "distances_Å": {"Zr–C": 2.297}, "bond_order": 0.66, "relaxed_force_constant_N_per_m": 145, "ligand's_intrinsic_charge_e": -0.49, "ligand's_Bader_charge_e": -0.61, "electronic_energy_to_part_the_unrelaxed_fragments_kJ_per_mol": 330, "their_relaxation_afterwards_kJ_per_mol": {"the rest": -12, "the ligand": -44}}, "ceilings_on_the_rate": {"method": "A rough ceiling, as no path was searched: the equilibrium constant, times the rate at which the two products would rejoin if every collision of hard spheres 5 Å across did so, and at most kT/h. A barrier to rejoining, a change of spin or the need to line up makes the real rate lower, perhaps by powers of ten. It's the forward rate alone, in the high-pressure limit, so a small molecule at a reactor's pressure can be far slower, and a surface far faster. The rates aren't checked against measurements, and an error of 10 kJ/mol changes one 8-fold at 300 °C. The methods share their entropies, whose error can be tenfold too, and isn't in the spread.", "200 °C": {"log10_of_the_rate_per_s": {"ωB97M-V": -11.4, "PBE0-D3(BJ)": -9.7, "r²SCAN-D4": -8.3, "ωB97M(2)": -11.5, "CCSD(T)": -11.2}, "spread_across_methods_in_powers_of_ten": 3.3, "in_ωB97M-V": {"set_by": "the products' parting", "ΔH_kJ_per_mol": 281, "log10_of_the_prefactor_of_exp(−ΔH/RT)_per_s": 19.6}}, "300 °C": {"log10_of_the_rate_per_s": {"ωB97M-V": -5.9, "PBE0-D3(BJ)": -4.5, "r²SCAN-D4": -3.3, "ωB97M(2)": -6.0, "CCSD(T)": -5.7}, "spread_across_methods_in_powers_of_ten": 2.7, "in_ωB97M-V": {"set_by": "the products' parting", "ΔH_kJ_per_mol": 280, "log10_of_the_prefactor_of_exp(−ΔH/RT)_per_s": 19.6}}, "400 °C": {"log10_of_the_rate_per_s": {"ωB97M-V": -2.1, "PBE0-D3(BJ)": -0.8, "r²SCAN-D4": 0.2, "ωB97M(2)": -2.2, "CCSD(T)": -1.9}, "spread_across_methods_in_powers_of_ten": 2.3, "in_ωB97M-V": {"set_by": "the products' parting", "ΔH_kJ_per_mol": 279, "log10_of_the_prefactor_of_exp(−ΔH/RT)_per_s": 19.6}}}, "species": [{"species": "Zr(CH2Ph)(NMe2)3", "name": "(benzyl)tris(dimethylamido)zirconium", "formula": "C13H25N3Zr", "spin": "singlet", "starts_relaxed": {"by the learned potential": 40, "by DFT, until clearly higher": 1}, "in_PBE0-D3(BJ)": {"bonds_to_the_centre": [{"ligand": "CH2Ph", "count": 1, "distances_Å": {"Zr–C": 2.297}, "bond_order": 0.66, "relaxed_force_constant_N_per_m": 145, "ligand's_intrinsic_charge_e": -0.49}, {"ligand": "NMe2", "count": 3, "distances_Å": {"Zr–N": 2.032}, "bond_order": 1.02, "relaxed_force_constant_N_per_m": 292, "ligand's_intrinsic_charge_e": -0.29}], "angles_degrees": {"C–Zr–N": [104, 105, 109], "N–Zr–N": [111, 112, 114]}, "centre's_charge_e": {"intrinsic": 1.36, "Bader": 2.32}, "dipole_moment_D": 2.32, "highest_filled_level_eV": -5.45, "orbital_gap_eV": 5.1, "zero_point_energy_kJ_per_mol": 948.7, "entropy_at_298_K_J_per_mol_K": 650, "strongest_harmonic_infrared_bands_[cm⁻¹,km/mol]": [[980, 478], [1291, 146], [2967, 237], [2973, 384], [3009, 230]], "atoms_Å": "Zr 0.000 0.000 0.000; C -2.817 -1.322 1.724; C -4.163 -1.009 1.816; C -4.577 0.125 2.501; C -3.620 0.933 3.101; C -2.275 0.621 3.006; C -1.833 -0.514 2.312; C -0.399 -0.792 2.119; H -2.510 -2.212 1.183; H -4.895 -1.658 1.350; H -5.629 0.371 2.573; H -3.926 1.817 3.648; H -1.540 1.268 3.473; H -0.180 -1.864 2.108; H 0.228 -0.310 2.872; C 2.697 0.919 0.691; N 2.022 0.008 -0.201; C 2.932 -0.752 -1.015; H 3.377 0.395 1.376; H 3.285 1.672 0.147; H 1.976 1.463 1.316; H 2.385 -1.429 -1.674; H 3.548 -0.100 -1.649; H 3.619 -1.355 -0.405; C -2.063 -1.306 -2.040; N -0.883 -1.363 -1.222; C -0.331 -2.691 -1.124; H -2.447 -0.285 -2.093; H -1.860 -1.638 -3.068; H -2.865 -1.944 -1.641; H 0.001 -3.074 -2.099; H 0.542 -2.707 -0.459; H -1.057 -3.410 -0.716; C -2.205 2.001 -0.124; N -0.766 1.877 -0.162; C -0.111 3.148 -0.314; H -2.601 2.423 -1.059; H -2.686 1.029 0.034; H -2.533 2.644 0.703; H 0.973 3.026 -0.354; H -0.345 3.828 0.519; H -0.420 3.654 -1.240"}}, {"species": "Zr(NMe2)3", "name": "tris(dimethylamido)zirconium", "formula": "C6H18N3Zr", "spin": "doublet", "⟨S²⟩_in_ωB97M-V": 0.752, "starts_relaxed": {"by the learned potential": 32, "by DFT, until clearly higher": 1}, "in_PBE0-D3(BJ)": {"bonds_to_the_centre": [{"ligand": "NMe2", "count": 3, "distances_Å": {"Zr–N": 2.038}, "bond_order": 1.01, "relaxed_force_constant_N_per_m": 280, "ligand's_intrinsic_charge_e": -0.32}], "angles_degrees": {"N–Zr–N": [120]}, "centre's_charge_e": {"intrinsic": 0.97, "Bader": 1.82}, "centre's_intrinsic_spin_population": 1.06, "dipole_moment_D": 0.15, "highest_filled_level_eV": -3.89, "orbital_gap_eV": 3.01, "zero_point_energy_kJ_per_mol": 639.4, "entropy_at_298_K_J_per_mol_K": 526, "strongest_harmonic_infrared_bands_[cm⁻¹,km/mol]": [[549, 135], [982, 383], [1288, 153], [2968, 727], [3006, 228]], "atoms_Å": "Zr 0.000 0.000 0.000; C 1.768 2.464 -0.883; N 0.737 1.900 -0.054; C 0.171 2.877 0.843; H 2.158 1.722 -1.584; H 1.389 3.305 -1.481; H 2.613 2.841 -0.289; H 0.935 3.313 1.503; H -0.584 2.424 1.495; H -0.311 3.705 0.303; C -2.217 -1.719 1.071; N -1.838 -0.353 0.808; C -2.877 0.574 1.168; H -1.401 -2.409 0.830; H -3.095 -2.025 0.484; H -2.457 -1.877 2.132; H -3.108 0.536 2.243; H -2.591 1.600 0.924; H -3.810 0.362 0.627; C 2.380 -1.300 -1.291; N 0.989 -1.499 -0.965; C 0.509 -2.780 -1.409; H 2.557 -1.315 -2.376; H 3.017 -2.074 -0.840; H 2.740 -0.338 -0.911; H -0.555 -2.899 -1.192; H 0.632 -2.901 -2.495; H 1.046 -3.610 -0.926"}}, {"species": "CH2Ph", "name": "benzyl radical", "formula": "C7H7", "smiles": "[CH2]c1ccccc1", "spin": "doublet", "⟨S²⟩_in_ωB97M-V": 0.791}], "run_times": ["search over shapes, conformers and spins, with the learned potential OrbMol-v2, 3 runs (14 to 42 atoms): 38 to 918 s each on 4 vCPUs (AMD EPYC).", "PBE0-D3(BJ) relaxations and vibrations, in the DFT code, 2 runs (28 to 42 atoms): 262 to 846 s each on 16 vCPUs (AMD EPYC).", "single points in four functionals, with PBE0's charges and bond orders, in the DFT code, 2 runs (28 to 42 atoms): 202 to 704 s each on 16 vCPUs (AMD EPYC, Intel Xeon).", "PBE0-D3(BJ) relaxations and vibrations, in the DFT code (14 atoms): 91 s on 4 vCPUs (AMD EPYC).", "single points in four functionals, with PBE0's charges and bond orders, in the DFT code (14 atoms): 86 s on 4 vCPUs (AMD EPYC).", "PBE0 single points without and with spin–orbit coupling, in the DFT code (42 atoms): 40 s on 16 vCPUs (AMD EPYC).", "CCSD(T) in a triple-zeta basis, and MP2 in a quadruple-zeta one, in the DFT code, 2 runs (28 to 42 atoms): 113 to 198 s each on one H200.", "PBE0 single points without and with spin–orbit coupling, in the DFT code (28 atoms): 133 s on 8 vCPUs (AMD EPYC).", "PBE0 single points without and with spin–orbit coupling, in the DFT code (14 atoms): 39 s on 4 vCPUs (AMD EPYC).", "CCSD(T) in a triple-zeta basis, and MP2 in a quadruple-zeta one, in the DFT code (14 atoms): 287 s on 16 vCPUs (AMD EPYC).", "PBE0-D3(BJ) single points of the two unrelaxed fragments, in the DFT code (28 atoms): 26 s on 16 vCPUs (AMD EPYC)."]}